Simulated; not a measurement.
{"property": "binding of a point defect to a dislocation", "host": "ZnSe", "host_structure": "zinc-blende", "dislocation": "perfect screw dislocation", "burgers_vector": "1/2⟨110⟩, 4.01 Å long", "line": "⟨110⟩", "form": "another bonding, which relaxed from the start 'glide set, reconstructed with a double period'", "defect": "Fe in place of Zn", "series": ["Substitutes for Zn, and its vacancy, at the perfect screw dislocation (glide set) in ZnSe, by defect", "Fe in place of Zn at the dislocations of ZnSe, by dislocation"], "definition": "The defect's energy in the perfect crystal less that at its best place found at the core, each over the same cell without it, so that a positive value means attraction. The defect is defined by the atoms added and removed, and may take any shape. The main value has the Fermi level at the middle of each method's own gap, and on each side the charge that HSE06 makes stable there, among those found. The cores' own bands keep their filling.", "cell": "A periodic cell of 576 atoms, 16.0 Å long along the line, has two straight dislocations of opposite sign. Each lies 20 Å from the nearest other, and the cell was strained to cancel its mean stress, except along the line. They were begun undissociated, and the cell is too small for widely split partials. One dislocation takes the defect.", "method": "Plane-wave PAW DFT in our DFT code, at 0 K, with no vibrations or spin–orbit coupling. Every run has a cutoff of 330 eV (the middle of its fade, and below the program's default for many elements), with our DFT code's larger frozen core for Se, and Gaussian smearing of 0.01 eV. r²SCAN relaxed the structures, at its own lattice. The values in HSE06 and a dielectric-dependent r²SCAN hybrid (15.6% exact exchange, which is 1/ε∞ in r²SCAN) are single points on those. Each supercell's energy follows our DFT code's search for lower electronic states, magnetic ones included. The reference is a perfect supercell of 576 atoms with the same length along the line. Forces are under 0.02 eV/Å, at the k-point (¼, ¼, ¼). Charged cells have Kumagai and Oba's correction, with r²SCAN's static permittivity (a mean of 9.5), and the two cells are aligned by the potential at the atoms farthest from the cores. A charge counts only where our own test finds its carriers bound to the defect, and not spread through the cell or along a core. A carrier that only a hybrid's own relaxation would trap is missed.", "search": "At the core the learned potential PET-OMat made 56 relaxations, from unlike sites and from random leaps. At each charge of the main search another learned potential relaxed 35 starts. DFT relaxed 27 structures: the lowest of those and some sites picked for their strain or bonding, and at other charges its own lowest and some with a bond opened. The perfect crystal was searched likewise, with 6 in DFT.", "known_errors": "This kind of calculation missed its small check against measurements. In Si, r²SCAN binds neutral O 44% and neutral B 90% more strongly than measured, and neutral Au 53% more weakly, though measurements average over sites. A weaker check of sites, mostly against images of nitride alloys, passed with 9 of 10: in eight cases in GaN, AlN and diamond (four from one experiment) r²SCAN puts the solute on the observed side of the core, as its size alone would, and in GaN it picks the dislocation that gathers more Al, but not the one that gathers more Mg. Binding energies in other hosts, and the charge levels, are unchecked. In 15 repeats, a cell with 1.8 times the atoms changed r²SCAN's binding by 0.025 eV (3%) on average, and by up to 0.08 eV (20%) for a charged dopant in GaAs. In 5, a longer line changed it by 0.016 eV (1%) on average. In 29 random cases, two searches from different seeds, one twice as wide and neither with exchanges of atoms, gave main values within 0.05 eV in 25. For a vacancy and an interstitial in SiC they differed by 0.6 and 0.7 eV (19 and 66%). In 6 cases the energy at some charge differed by over 0.1 eV, so the other charges and the levels are less sure. On 67 bindings in 14 semiconductors, r²SCAN in VASP differed by 0.024 eV (2%) on average, and at most by 0.18 eV (43%), for Cu in InP. That leaves out five in which VASP ended in another spin state, and those in which it gave no value. In 58 tests of r²SCAN, PBEsol and RPBE on small cells, these settings gave forces within 0.5% of those at 600 eV with the default cores.", "doubts": ["Some of these results are doubtful; see the notes after them."], "charge": {"at_the_core": 0, "in_the_perfect_crystal": 0}, "binding_energy_eV": {"r²SCAN": 0.2, "dielectric-dependent r²SCAN hybrid": 0.21}, "by_charge": {"+2": {"r²SCAN at the core": "leaves holes in a band", "r²SCAN in the perfect crystal": "leaves holes in a band"}, "+1": {"r²SCAN at the core": "4 Se at 2.33–2.45 Å, 5.0 μB", "r²SCAN in the perfect crystal": "4 Se at 2.42 Å, 5.0 μB", "binding_eV": {"r²SCAN": 0.3, "HSE06": 0.31}}, "0": {"r²SCAN at the core": "4 Se at 2.52–2.56 Å, 4.0 μB", "r²SCAN in the perfect crystal": "4 Se at 2.46 Å, 4.0 μB", "binding_eV": {"r²SCAN": 0.2}}, "−1": {"r²SCAN at the core": "4 Se at 2.51–2.60 Å, 3.0 μB, but not stable while the clean core is neutral, so the core itself may hold these carriers", "r²SCAN in the perfect crystal": "4 Se at 2.44–2.45 Å, 3.1 μB, and metastable, as freeing carriers to a band gains 0.17 eV"}, "−2": {"r²SCAN at the core": "leaves electrons in a band", "r²SCAN in the perfect crystal": "leaves electrons in a band"}}, "charge_levels": {"about": "Transitions between the charges that count, in eV above the perfect crystal's valence edge, so with no shallow, hydrogen-like ones. HSE06 has only the charges that r²SCAN makes stable, or nearly so, in or near its gap, at the core or in the crystal. The core's are given only within the window in which the clean core stays neutral, as judged by the clean array's bands and by opening or forming a bond to trap two carriers, with like trials of one. Here it's narrowed by a deeper trap, which separate runs found by relaxing a guest's charged form without the guest.", "r²SCAN": {"crystal's_gap": 1.88, "in_the_perfect_crystal": {"+1/0": 0.43}, "window": [0.12, 1.77], "at_the_core": {"+1/0": 0.53}, "binding_eV_with_the_Fermi_level_at_the_window's_ends": [0.3, 0.2]}, "HSE06": {"crystal's_gap": 2.42, "in_the_perfect_crystal": {"+1/0": 0.3}, "window": [0.4, 2.31], "at_the_core": "none found", "binding_eV_with_the_Fermi_level_at_the_window's_ends": [0.34, 0.34]}}, "by_place": {"about": "r²SCAN's binding at each unlike place that it relaxed, with the charge 0 there and in the perfect crystal.", "columns": ["x from the core's middle (Å)", "y", "the clean site's volume (% over the crystal's)", "nearest atoms", "binding (eV)"], "rows": [[2.7, 0.2, 0.1, "4 Se at 2.52–2.56 Å", 0.2], [2.6, 0.0, 0.1, "4 Se at 2.47–2.60 Å", 0.18], [4.0, -3.2, 0.0, "4 Se at 2.45–2.48 Å", 0.08], [-0.7, 0.3, 11.8, "4 Se at 2.35–2.69 Å", 0.07], [-2.1, 3.5, -1.8, "4 Se at 2.45–2.48 Å", 0.07], [0.6, -3.1, 1.2, "4 Se at 2.42–2.51 Å", 0.07], [9.8, -9.7, 0.2, "4 Se at 2.46 Å", 0.01, "between the dislocations"]]}, "structures_in_r²SCAN": {"about": "Of the main states. Atoms are given in Å from the guest, with z along the line, and at the core y normal to {111}. The crystal's nearest neighbours are 2.45 Å apart. A Löwdin charge depends on its basis, and suits only a comparison of the two places.", "clean_core": {"period_ang": 4.01, "in_8.01_ang_of_line": {"rings_of_3_4_5_or_7_atoms": {}, "atoms_without_their_four_usual_neighbours": {"Se bonded to 3 Zn": 2, "Zn bonded to 3 Se": 2}}, "shortest_and_longest_bonds_ang": {"Zn–Se": [2.31, 2.59]}, "least_and_greatest_bond_angle_deg": [86, 135]}, "at_the_core": {"ang_from_the_core's_middle": 2.7, "clean_site's_Voronoi_volume_percent_over_the_crystal's": 0.1, "clean_site's_neighbours": {"Se": 4}, "electron's_potential_energy_at_the_clean_site_over_the_far_atoms'_eV": 0.13, "nearest_atoms": "4 Se at 2.52–2.56 Å", "ang_off_its_site": 0.34, "host_atoms_that_moved_over_0.3_bonds": 0, "Lowdin_charge_e": 1.0, "moment_added_to_the_cell_muB": 4.0, "guest's_Hirshfeld_moment_muB": 3.51, "atoms": ["Fe 0.00 0.00 0.00", "Se 1.28 -0.86 1.99", "Se 1.24 -0.91 -2.00", "Se -2.19 -0.75 -1.07", "Se -0.09 2.32 1.09", "Zn -3.47 0.10 0.77", "Zn -1.32 3.23 -0.76", "Se -0.09 2.29 -2.94", "Se -2.16 -0.75 2.96", "Zn 3.53 -0.06 -1.74", "Zn 1.30 -3.31 1.73", "Zn 2.20 3.18 0.85", "Zn -2.19 -3.21 -0.80", "Zn 0.03 -0.04 -4.01", "Zn 0.05 -0.02 4.01", "Zn 3.56 -0.05 2.27", "Zn 1.30 -3.34 -2.28", "Se 3.40 2.36 -1.21", "Se -1.01 -4.06 1.26", "Se -3.60 2.49 -0.02"]}, "in_the_perfect_crystal": {"nearest_atoms": "4 Se at 2.46 Å", "ang_off_its_site": 0.0, "host_atoms_that_moved_over_0.3_bonds": 0, "Lowdin_charge_e": 1.0, "moment_added_to_the_cell_muB": 4.0, "guest's_Hirshfeld_moment_muB": 3.48, "relaxation_volume_from_the_cell's_pressure_ang3": 0.8, "atoms": ["Fe 0.00 0.00 0.00", "Se 1.16 -0.80 2.01", "Se 1.14 -0.83 -2.01", "Se -2.32 -0.83 -0.01", "Se 0.01 2.46 0.02", "Zn -1.15 3.27 -1.99", "Zn 3.46 0.00 -2.00", "Zn 1.16 -3.26 2.00", "Zn -3.47 0.00 2.00", "Zn -3.48 0.00 -2.00", "Zn 0.00 0.00 4.01", "Zn 1.16 -3.28 -2.01", "Zn 3.48 0.00 2.01", "Zn -2.32 -3.28 0.00", "Zn -0.01 0.00 -4.02", "Zn 2.32 3.28 0.01", "Zn -1.16 3.28 2.02"]}}, "notes_on_the_results": {"doubts": ["Atoms over two bonds from the defect moved by up to 0.7 Å, so the core has shifted or been rebuilt, and the value holds for one defect in each 16 Å of line."]}, "run_times": ["r²SCAN relaxation of the host alone in the dipole's cell, with a search for lower electronic states, in our DFT code (576 atoms): 44 s on one H100.", "a search of a defect's sites and shapes, with the learned potential PET-OMat, 2 runs (576 atoms): 161 to 222 s each on 16 vCPUs (AMD EPYC, Intel Xeon).", "r²SCAN relaxation of the defect in the dipole's cell, with a search for lower electronic states, in our DFT code, 27 runs (576 atoms): 95 to 397 s each on one H100.", "relaxations with a learned potential, and not DFT, 10 runs (576 atoms): 2 to 13 s each on one shared H100.", "r²SCAN relaxation of the host after the guest has left, in the dipole's cell, with a search for lower electronic states, in our DFT code, 3 runs (576 atoms): 41 to 45 s each on one H100.", "HSE06 single point of the defect in the dipole's cell, with a search for lower electronic states, in our DFT code, 4 runs (576 atoms): 322 to 622 s each on one H100.", "HSE06 single point of the host alone in the dipole's cell, with a search for lower electronic states, in our DFT code (576 atoms): 98 s on one H100.", "r²SCAN relaxation of carriers that the clean core traps, in the dipole's cell, with a search for lower electronic states, in our DFT code, 8 runs (576 atoms): 47 to 140 s each on one H100.", "dielectric-dependent r²SCAN hybrid single point of the defect in the dipole's cell, with a search for lower electronic states, in our DFT code (576 atoms): 580 s on one H100.", "dielectric-dependent r²SCAN hybrid single point of the host alone in the dipole's cell, with a search for lower electronic states, in our DFT code (576 atoms): 144 s on one H100.", "r²SCAN relaxation of the host alone in the perfect supercell, with a search for lower electronic states, in our DFT code (576 atoms): 46 s on one H100.", "r²SCAN relaxation of the defect in the perfect supercell, with a search for lower electronic states, in our DFT code, 6 runs (576 atoms): 101 to 350 s each on one H100.", "HSE06 single point of the defect in the perfect supercell, with a search for lower electronic states, in our DFT code, 3 runs (576 atoms): 498 to 663 s each on one H100.", "HSE06 single point of the host alone in the perfect supercell, with a search for lower electronic states, in our DFT code (576 atoms): 96 s on one H100.", "dielectric-dependent r²SCAN hybrid single point of the defect in the perfect supercell, with a search for lower electronic states, in our DFT code (576 atoms): 643 s on one H100.", "dielectric-dependent r²SCAN hybrid single point of the host alone in the perfect supercell, with a search for lower electronic states, in our DFT code (576 atoms): 143 s on one H100."]}